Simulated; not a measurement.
{"formula": "ScRu4ZnGa2", "space_group": "P4/mmm", "property": "relaxed structure and formation energy", "method": {"name": "r²SCAN", "program": "dft", "known_error": "On alloys and other crystals with few anions or none in our tests, it missed measured formation enthalpies by 0.05 eV per atom and volumes by 1.5% on average. Its competing phases and elements may have used any of our builds. Put on one zero, their energies agreed within 0.13 meV per atom in nine of ten, but about one magnetic run in fifty ended in another state."}, "notes": ["A learned potential took the relaxation's first steps, and DFT finished it. No distortion of lower symmetry was looked for, except any that an order of spins or orbitals brings, so the crystal may be unstable against one.", "The hull is built from a list of measured and predicted phases of these elements, in the same method. Most of those were relaxed by a learned potential and then loosely by DFT, which in a few left the potential's cell as it was.", "In our tests the cohesive energies of 22 transition metals missed by 0.4 eV per atom on average, and a compound carries its elements' errors in proportion.", "The states at the Fermi level are averaged over about 0.1 eV.", "A label such as Ga1 counts that element's sites, in the structure's order.", "Our list of phases has no other structure of this formula, so none was compared.", "The calculation leaves out spin–orbit coupling, which is strong on Ru, and can change or remove the moments, and with them the order and any gap."], "caution": "Some of these results are doubtful; see the notes after them.", "values": {"formation_energy_eV_per_atom": -0.326, "energy_above_hull_meV_per_atom": 69, "cohesive_energy_eV_per_atom": 4.87, "band_gap_eV": 0.0, "states_at_fermi_level_per_eV_per_atom": 0.77, "unenhanced_sommerfeld_coefficient_mJ_per_K2_per_mol_of_atoms": 1.81, "density_g_per_cm3": 9.59, "volume_Å3_per_atom": 14.16, "magnetic_order": "ferromagnetic", "kind_of_order_is_decided_in_this_method": true, "net_moment_μB_per_formula_unit": 1.94, "dimensions_of_bonding": 3, "is_polar": false, "nearest_neighbours_Å": {"Ru–Ga": 2.59, "Ru–Zn": 2.59, "Sc–Ru": 2.69}, "neighbours": {"Sc": "8 Ru at 2.69 Å and 6 Ga at 3.05 Å", "Ru": "2 Zn at 2.59 Å, 4 Ga (2 at 2.59 and 2 at 2.69 Å), 2 Sc at 2.69 Å and 5 Ru (1 at 2.86 and 4 at 3.05 Å)", "Zn": "8 Ru at 2.59 Å and 6 Ga at 3.05 Å", "Ga1": "8 Ru at 2.59 Å, 4 Zn at 3.05 Å and 2 Sc at 3.05 Å", "Ga2": "8 Ru at 2.69 Å, 4 Sc at 3.05 Å and 2 Zn at 3.05 Å"}, "lowest_mixture_of_other_formulas": [{"formula": "ScRu3Ga2", "space_group": "P-3m1", "share_of_atoms": 0.75, "formation_energy_eV_per_atom": -0.488, "structure_is_by_analogy": true}, {"formula": "RuZn3", "space_group": "I4/mmm", "share_of_atoms": 0.167, "formation_energy_eV_per_atom": -0.175, "structure_is_from": "the Materials Project"}, {"formula": "Ru", "share_of_atoms": 0.083}], "energy_above_that_mixture_meV_per_atom": 69}, "structure": {"cell": {"a": 4.309, "c": 6.103}, "sites": [["Sc", "1a", 0, 0, 0], ["Ru", "4i", 0, 0.5, 0.2653], ["Zn", "1d", 0.5, 0.5, 0.5], ["Ga", "1b", 0, 0, 0.5], ["Ga", "1c", 0.5, 0.5, 0]], "relaxed_in": "r²SCAN", "before_relaxation": {"source": "a calculated one from the Open Quantum Materials Database", "space_group": "P4/mmm", "cell": {"a": 4.343, "c": 6.141}, "sites": [["Sc", "1a", 0, 0, 0], ["Ru", "4i", 0, 0.5, 0.2645], ["Zn", "1d", 0.5, 0.5, 0.5], ["Ga", "1b", 0, 0, 0.5], ["Ga", "1c", 0.5, 0.5, 0]]}}, "notes_on_the_results": {"notes": ["The formation energy is relative to hcp Sc (ferromagnetic in r²SCAN, unlike the real metal; the moments lower that metal by about 40 meV per Sc atom), hcp Ru, hcp Zn and α-Ga.", "DFT often gives a metal weak moments that the real one lacks, so this one's may not be real."]}, "run_times": {"relaxation_and_ground_state": ["The learned potential PET-MAD, first guess at the structure, which DFT may not use (8 atoms): 11 s on 4 vCPUs (AMD EPYC).", "r²SCAN single point, 9 runs: from 7 s (8 atoms, 392 k-points, light settings) to 63 s (16 atoms, 196 k-points, spin-polarised, light settings) on 4 vCPUs, summing to 4.4 min.", "r²SCAN single point, 2 runs (16 atoms, spin-polarised): 11 s (384 k-points) and 13 s (200 k-points, light settings) on 16 vCPUs (AMD EPYC).", "r²SCAN relaxation, 3 runs (8 atoms): from 10 s (360 k-points, spin-polarised, 5 steps) to 20 s (768 k-points, spin-polarised, 4 steps) on 16 vCPUs (AMD EPYC), summing to 42 s.", "r²SCAN single point, 5 runs (spin-polarised, light settings): from 44 s (16 atoms, 196 k-points) to 2.0 min (8 atoms, 392 k-points) on 4 vCPUs, summing to 7.2 min.", "r²SCAN single point, 3 runs (16 atoms, 200 k-points, spin-polarised, light settings): 54 to 75 s each on 16 vCPUs (AMD EPYC), summing to 3.3 min.", "r²SCAN single point with band energies (8 atoms, 768 k-points, bands at 193 k-points, spin-polarised): 15 s on 16 vCPUs (AMD EPYC).", "Together these used 2.0 vCPU-hours."]}}